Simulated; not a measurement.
{"material": "P4₂/nmc HfO₂(001) on Pnma SrRuO₃(101)", "what": "A dielectric film's permittivity, and the inverse capacitance of its ideal interface, calculated in r²SCAN+rVV10", "check_against_measurements": "The interface capacitance from this method failed its check against measurements, so it is only an ideal, abrupt interface's and shouldn't be taken for a real device's. On six measured capacitors it did worse than guessing, being about 60 m²/F too low for two of amorphous Al₂O₃, for which sapphire stood in, and from 7 too low to 9 too high for the others. The permittivities were far better than guessing, but also missed the bars that were set beforehand: the static one through a few crystals with soft modes, and the electronic one narrowly.", "cell": {"method": "Both lattices are from r²SCAN+rVV10 in VASP, and the electrode is strained to fit the film. This is the pair's smallest fit, whose faces needn't be those that would grow. The learned potential PET-MAD, with D3's dispersion, relaxed 32 placings and chose the endings and how the two lie. The potential has no spin, so it held the electrode rigid, with stand-ins for any Fe or Co. r²SCAN+rVV10 in our DFT code then relaxed the stack to 0.01 eV/Å, within any symmetry that it nearly had, and with the electrode's last 3 Å held where that potential left it. In DFT the electrode started as a ferromagnet. It wasn't searched for unstable modes, and nothing tests whether the two would react.", "film": {"bulk_lattice_lengths_A": [3.564, 3.564, 5.152], "atoms": 135, "thickness_between_outer_atoms_A": 22.7, "plane_at_the_interface_before_relaxing": "5 O"}, "electrode": {"bulk_lattice_lengths_A": [5.531, 7.848, 5.568], "atoms": 60, "thickness_between_outer_atoms_A": 10.6, "plane_at_the_interface_before_relaxing": "8 O and 4 Ru", "strain_in_the_plane": "+1.6% and +1.5%"}, "shortest_distance_across": "1.94 Å, from the electrode's Ru to the film's O"}, "definitions": "The permittivity is along the film's normal. For a film of thickness t, 1/C per area is t/(ε ε₀) plus this one interface's inverse capacitance, and a capacitor's other interface adds its own. t counts from where the film would begin if all its atoms had the density of its middle, and each Å by which that plane is moved into the film adds 11.29/ε m²/F. A negative value only means that the film acts thinner than t. The added oxide thickness is the same quantity in Å of SiO₂. The electrode's imperfect screening is included. A small part of that, the Fermi level's rise within its bands, was worked out from its levels outside the program. Here t counts from 0.70 Å above the electrode's highest atom. Our DFT code's own output counts t from the input's dielectric_boundary, midway between the two sides, and lacks that small part, so it prints another value.", "with_relaxed_ions": {"method": "r²SCAN+rVV10, with electrons drawn in by a charged sheet over the film. The ions relax in its field, at 0 K, with the film free along its normal and in shear but clamped in its plane. Constant forces cancel those that the first relaxation left.", "program": "our DFT code", "no_value": "It ran out of memory."}, "with_frozen_ions": {"method": "r²SCAN+rVV10, on 4×4 k-points with 0.15 eV of Gaussian smearing. A charged sheet over the film draws in 3×10¹² electrons per cm², and the values come from a straight line through the potential's change in the film. The ions are frozen.", "program": "Our DFT code (PAW, 500 eV)", "known_error": "The permittivity was 5% too high on average, against 36 measured crystals. This inverse capacitance wasn't compared with measurements. A k-mesh twice as fine moved it by up to 0.3 m²/F on ten electrodes. VASP repeated it within 0.5 on five of the six stacks that had a value in both codes.", "moment_of_the_cell_bohr_magnetons": 24.0, "errors_from_the_lines_bend_and_any_leak_alone": {"permittivity": 0.02, "inverse_capacitance_m2_per_F": 0.1}, "electronic_permittivity": 4.44, "inverse_interface_capacitance_m2_per_F": 2.3, "added_oxide_thickness_A": 0.8}, "bulk_crystal": {"method": "The dielectric response of the film's bulk crystal in r²SCAN+rVV10, along the film's normal, at 0 K and in a fixed cell", "program": "our DFT code", "known_error": "Against measurements, the electronic value was 5% too high on average (41 crystals). The static one was a median of 5% off (43), but up to 60% too high where a mode is soft, and over three times too high in rutile.", "warnings": ["Some of these results are doubtful; see the notes after them."], "pressure_at_this_lattice_GPa": 1.3, "static_permittivity": 16.9, "electronic_permittivity": 4.48, "notes_on_the_results": {"warnings": ["The static dielectric tensor may be off by 0.2% because a polar mode is soft. Rerun with .accuracy('high') and without any SCF tolerance, then compare the two tensors."]}}, "structure": {"about": "As relaxed above. The first 135 atoms are the film's.", "cell_in_the_plane_A": [[3.564, 7.128], [-7.128, 3.564]], "symbols": "O Hf O O Hf O O Hf O O Hf O O Hf O O Hf O O Hf O O Hf O O Hf O O Hf O O Hf O O Hf O O Hf O O Hf O O Hf O O Hf O O Hf O O Hf O O Hf O O Hf O O Hf O O Hf O O Hf O O Hf O O Hf O O Hf O O Hf O O Hf O O Hf O O Hf O O Hf O O Hf O O Hf O O Hf O O Hf O O Hf O O Hf O O Hf O O Hf O O Hf O O Hf O O Hf O O Hf O O Hf O O Hf O Sr Sr O O O O Sr Sr O O O O Ru Ru Ru Ru O O O O Sr Sr O O O O Sr Sr O O O O Ru Ru Ru Ru O O O O Sr Sr O O O O Sr Sr O O O O Ru Ru Ru Ru O O O O", "positions_A": "-1.55 3.63 40.30; -1.55 5.41 39.37; -3.33 5.43 38.44; -1.55 3.64 37.70; -3.33 3.59 36.73; -3.33 5.37 35.74; -1.55 3.59 35.13; -1.56 5.37 34.13; -3.34 5.37 33.11; -1.56 3.58 32.54; -3.34 3.58 31.53; -3.34 5.36 30.51; -1.56 3.58 29.95; -1.56 5.37 28.94; -3.34 5.34 27.92; -1.55 3.57 27.35; -3.36 3.58 26.37; -3.37 5.35 25.34; -1.54 3.59 24.75; -1.54 5.38 23.74; -3.34 5.59 22.79; -1.52 3.74 22.09; -3.37 3.50 21.19; -3.54 5.48 20.25; -1.63 3.51 19.46; -1.89 5.40 18.89; -3.33 5.05 17.67; -1.55 7.20 40.31; -1.55 8.98 39.37; -3.33 8.99 38.44; -1.55 7.20 37.70; -3.33 7.15 36.73; -3.33 8.94 35.74; -1.55 7.15 35.13; -1.56 8.93 34.13; -3.34 8.93 33.11; -1.56 7.15 32.55; -3.34 7.14 31.53; -3.34 8.93 30.51; -1.56 7.14 29.97; -1.56 8.93 28.95; -3.34 8.92 27.91; -1.56 7.14 27.40; -3.33 7.15 26.34; -3.32 8.93 25.33; -1.56 7.13 24.83; -1.51 8.92 23.82; -3.31 8.97 22.75; -1.49 7.31 22.25; -3.27 7.27 21.27; -3.49 9.00 20.15; -1.69 7.28 19.71; -1.99 9.01 18.56; -3.70 8.23 17.66; -5.12 3.63 40.30; -5.12 5.41 39.37; 0.23 1.86 38.43; -5.11 3.64 37.70; 3.80 7.15 36.73; 0.23 1.81 35.74; -5.11 3.59 35.13; -5.12 5.37 34.12; 0.22 1.80 33.11; -5.12 3.58 32.55; 0.23 0.02 31.53; 0.22 1.80 30.49; -5.12 3.58 29.97; -5.13 5.36 28.93; 0.22 1.79 27.89; -5.13 3.57 27.40; 0.23 0.02 26.33; 0.25 1.81 25.27; -5.12 3.59 24.84; -5.11 5.34 23.78; 0.26 1.88 22.62; -5.09 3.66 22.31; -6.80 3.57 21.20; 0.00 1.58 19.94; -5.05 3.48 19.79; -5.10 5.21 18.39; -6.15 3.62 17.64; 2.01 3.63 40.30; 2.01 5.41 39.36; 0.23 5.43 38.43; 2.01 3.64 37.70; 0.23 3.59 36.73; 0.23 5.37 35.74; -5.11 7.15 35.12; 2.01 5.37 34.12; 0.22 5.37 33.11; 2.00 3.58 32.54; 0.22 3.58 31.52; 0.22 5.36 30.50; 2.01 3.58 29.94; 2.00 5.36 28.93; 0.22 5.35 27.91; 2.00 3.57 27.33; 0.22 3.59 26.32; 0.25 5.37 25.31; 2.01 3.61 24.68; 1.98 5.39 23.69; 0.21 5.58 22.76; 1.92 3.79 21.93; 0.17 3.41 20.92; 0.03 5.31 20.12; 1.40 3.46 19.09; 1.46 5.25 18.19; -0.47 5.96 17.64; 2.01 7.20 40.30; -1.55 1.85 39.36; 0.23 8.99 38.44; 2.01 7.20 37.70; 0.23 7.15 36.73; 0.23 8.94 35.74; 2.02 7.15 35.13; -1.56 1.80 34.12; -3.34 1.80 33.12; 2.01 7.15 32.54; 0.22 7.14 31.53; -3.34 1.80 30.51; 2.00 7.14 29.95; -1.55 1.80 28.93; -3.34 1.79 27.93; 2.01 7.14 27.35; 0.21 7.14 26.36; -3.35 1.79 25.35; 2.04 7.17 24.72; -1.50 1.82 23.71; -3.29 1.99 22.80; 2.03 7.21 22.07; 0.22 7.05 21.11; -3.15 1.74 20.27; 1.68 6.97 19.15; -1.81 1.69 18.49; -3.65 2.00 17.69; 0.05 3.17 6.00; -3.54 4.97 6.03; -4.65 7.49 6.10; -6.23 4.34 6.10; -0.47 5.91 6.10; -2.45 1.94 6.10; -1.58 8.44 6.17; 1.96 6.67 6.20; -3.28 9.29 7.80; -2.67 6.50 7.80; -4.25 3.35 7.80; -1.47 3.93 7.83; -6.13 4.04 8.03; -2.57 2.25 8.03; -0.79 5.82 8.03; -4.35 7.60 8.03; -0.11 7.71 8.23; 1.10 5.13 8.25; -0.89 1.16 8.25; -5.43 5.91 8.25; -3.54 4.96 9.93; 0.02 3.18 9.95; -1.11 5.77 9.96; -2.73 2.54 9.99; -4.05 7.72 9.99; -6.03 3.71 9.99; 1.94 6.68 10.07; -1.63 8.47 10.10; 0.17 7.57 11.79; 0.93 4.85 11.63; -0.78 1.45 11.60; -5.18 5.78 11.61; -2.56 2.30 11.94; -6.18 4.08 11.92; -4.39 7.59 11.93; -0.81 5.79 11.89; -3.60 9.45 12.16; -2.55 6.80 12.14; -4.41 3.09 12.17; -1.82 4.11 12.05; 0.00 3.24 14.11; -3.51 4.98 13.85; -4.73 7.36 13.85; -6.37 4.50 13.84; -0.50 5.69 13.80; -2.24 2.15 13.88; -1.66 8.48 13.78; 1.82 6.77 13.88; -3.45 9.40 15.25; -2.53 6.70 15.45; -4.48 3.26 15.29; -1.65 4.07 15.77; -6.23 4.02 15.74; -2.85 2.29 15.81; -0.82 5.86 15.72; -4.19 7.68 15.75; 0.01 7.66 15.44; 1.19 5.09 16.12; -1.09 1.37 16.56; -5.47 5.84 16.34"}, "notes_on_the_results": {"warnings": ["At the interface, 1 O of the film's atoms lost at least half of their bonds within it."]}, "run_times": ["structure search with the learned potential PET-MAD and D3 (195 atoms): 766 s on 16 vCPUs (AMD EPYC).", "r²SCAN+rVV10 relaxation of the stack in our DFT code (195 atoms): 1,760 s on 60 vCPUs (AMD EPYC).", "r²SCAN+rVV10 gating of the stack with frozen ions in our DFT code (195 atoms): 1,347 s on 60 vCPUs (AMD EPYC).", "r²SCAN+rVV10 gating of the stack in our DFT code, with no result: 3,286 s on 60 vCPUs (Intel Xeon).", "r²SCAN+rVV10 dielectric response of the bulk crystal in our DFT code (6 atoms): 34 s on 16 vCPUs (AMD EPYC)."]}